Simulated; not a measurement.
{"formula": "C11H9AgClN3S", "space_group": "P-1", "property": "electric field gradients and quadrupole couplings", "method": {"name": "r²SCAN+rVV10", "program": "dft", "known_error": "In our tests on 74 crystals, 83 quadrupole couplings of various elements lay typically 10% from the measured ones, and within 25% four times in five, though small ones can be far off."}, "notes": ["The gradients are for atoms at rest. Vzz is the tensor's principal value of largest size. A coupling is the size of eQVzz/h, for the isotope's tabulated quadrupole moment Q (Stone, IAEA, INDC(NDS)-0833, 2021). A site's number counts its element's sites in the structure's order.", "Our tests had no ²H, and no ¹⁴N in a molecule. Where water or a CH₃, NH₃ or NH₄ group turns, a measured coupling is an average, and can be far smaller.", "The remaining notes are on the crystal's structure and ground state.", "r²SCAN+rVV10 puts Cu's and Ag's filled d levels too high, so such a compound's gap is typically 0.6 to 1.1 eV too narrow, and can close."], "caution": "Some of these results are doubtful; see the notes after them.", "values": {"sites": {"Ag": {"Vzz_1e21_V_per_m2": -24.0, "asymmetry": 0.6}, "C1": {"Vzz_1e21_V_per_m2": -2.35, "asymmetry": 0.38}, "C2": {"Vzz_1e21_V_per_m2": -2.58, "asymmetry": 0.66}, "C3": {"Vzz_1e21_V_per_m2": 2.59, "asymmetry": 0.35}, "C4": {"Vzz_1e21_V_per_m2": 2.99, "asymmetry": 0.1}, "C5": {"Vzz_1e21_V_per_m2": 3.82, "asymmetry": 0.1}, "C6": {"Vzz_1e21_V_per_m2": -2.51, "asymmetry": 0.22}, "C7": {"Vzz_1e21_V_per_m2": 2.59, "asymmetry": 0.26}, "C8": {"Vzz_1e21_V_per_m2": -1.27, "asymmetry": 0.39}, "C9": {"Vzz_1e21_V_per_m2": -2.2, "asymmetry": 0.34}, "C10": {"Vzz_1e21_V_per_m2": -3.98, "asymmetry": 0.23}, "C11": {"Vzz_1e21_V_per_m2": 2.77, "asymmetry": 0.11}, "N1": {"Vzz_1e21_V_per_m2": -4.27, "asymmetry": 0.17, "isotope": "14N", "quadrupole_coupling_size_MHz": 2.11, "highest_NQR_line_MHz": 1.67}, "N2": {"Vzz_1e21_V_per_m2": -7.31, "asymmetry": 0.16, "isotope": "14N", "quadrupole_coupling_size_MHz": 3.61, "highest_NQR_line_MHz": 2.85}, "N3": {"Vzz_1e21_V_per_m2": -5.21, "asymmetry": 0.3, "isotope": "14N", "quadrupole_coupling_size_MHz": 2.57, "highest_NQR_line_MHz": 2.12}, "H1": {"Vzz_1e21_V_per_m2": 2.9, "asymmetry": 0.09, "isotope": "2H", "quadrupole_coupling_size_MHz": 0.201, "highest_NQR_line_MHz": 0.155}, "H2": {"Vzz_1e21_V_per_m2": 2.97, "asymmetry": 0.09, "isotope": "2H", "quadrupole_coupling_size_MHz": 0.205, "highest_NQR_line_MHz": 0.159}, "H3": {"Vzz_1e21_V_per_m2": 2.76, "asymmetry": 0.07, "isotope": "2H", "quadrupole_coupling_size_MHz": 0.191, "highest_NQR_line_MHz": 0.146}, "H4": {"Vzz_1e21_V_per_m2": 2.79, "asymmetry": 0.06, "isotope": "2H", "quadrupole_coupling_size_MHz": 0.193, "highest_NQR_line_MHz": 0.148}, "H5": {"Vzz_1e21_V_per_m2": 2.85, "asymmetry": 0.05, "isotope": "2H", "quadrupole_coupling_size_MHz": 0.197, "highest_NQR_line_MHz": 0.15}, "H6": {"Vzz_1e21_V_per_m2": 2.67, "asymmetry": 0.08, "isotope": "2H", "quadrupole_coupling_size_MHz": 0.184, "highest_NQR_line_MHz": 0.142}, "H7": {"Vzz_1e21_V_per_m2": 2.67, "asymmetry": 0.07, "isotope": "2H", "quadrupole_coupling_size_MHz": 0.185, "highest_NQR_line_MHz": 0.142}, "H8": {"Vzz_1e21_V_per_m2": 2.92, "asymmetry": 0.06, "isotope": "2H", "quadrupole_coupling_size_MHz": 0.202, "highest_NQR_line_MHz": 0.154}, "H9": {"Vzz_1e21_V_per_m2": 2.66, "asymmetry": 0.09, "isotope": "2H", "quadrupole_coupling_size_MHz": 0.184, "highest_NQR_line_MHz": 0.142}, "S": {"Vzz_1e21_V_per_m2": 17.2, "asymmetry": 0.86, "isotope": "33S", "quadrupole_coupling_size_MHz": 28.9, "highest_NQR_line_MHz": 16.1}, "Cl": {"Vzz_1e21_V_per_m2": 7.8, "asymmetry": 0.28, "Vzz_axis": "towards a neighbouring Ag", "isotope": "35Cl", "quadrupole_coupling_size_MHz": 15.4, "highest_NQR_line_MHz": 7.81}}}, "structure": {"cell": {"a": 6.931, "b": 6.957, "c": 12.93, "alpha": 91.66, "beta": 104.81, "gamma": 107.17}, "sites": [["Ag", "2i", 0.2437, 0.1113, 0.1225], ["C", "2i", 0.0911, 0.5994, 0.7925], ["C", "2i", 0.1148, 0.609, 0.6921], ["C", "2i", 0.2088, 0.2061, 0.5564], ["C", "2i", 0.2775, 0.1948, 0.666], ["C", "2i", 0.3265, 0.6878, 0.9797], ["C", "2i", 0.3547, 0.2299, 0.4974], ["C", "2i", 0.3688, 0.7713, 0.344], ["C", "2i", 0.4177, 0.7244, 0.6198], ["C", "2i", 0.4337, 0.7559, 0.4541], ["C", "2i", 0.4391, 0.7323, 0.8121], ["C", "2i", 0.486, 0.2054, 0.7148], ["N", "2i", 0.2889, 0.6745, 0.8636], ["N", "2i", 0.3072, 0.7268, 0.523], ["N", "2i", 0.329, 0.6908, 0.7054], ["H", "2i", 0.0048, 0.5595, 0.6136], ["H", "2i", 0.0476, 0.456, 0.1802], ["H", "2i", 0.0471, 0.1977, 0.5189], ["H", "2i", 0.1691, 0.1772, 0.7151], ["H", "2i", 0.2083, 0.7664, 0.3063], ["H", "2i", 0.2297, 0.7703, 1.0031], ["H", "2i", 0.2849, 0.5351, 1.0039], ["H", "2i", 0.4665, 0.8075, 0.1997], ["H", "2i", 0.4924, 0.7672, 0.017], ["S", "2i", 0.3166, 0.2449, 0.3601], ["Cl", "2i", 0.0929, 0.1428, 0.902]], "relaxed_in": "r²SCAN+rVV10", "starting_structure": "a measured one from the Crystallography Open Database"}, "ground_state": {"method": "r²SCAN+rVV10", "program": "dft", "energy_above_hull_meV_per_atom": 262, "magnetic_order": "none"}, "notes_on_the_results": {"notes": ["By Löwdin's projections, Cl's p orbital along the axis of Vzz holds 1.81 electrons, and the two across it 1.93 each on average. These counts move charge from anions to cations, so they compare only between sites with like neighbours, and to about 0.03 electron. In our tests an imbalance of under 0.2 electron followed the gradient poorly.", "Where the asymmetry is near 1, Vzz's sign and axis say little."]}, "run_times": {"this_property": ["r²SCAN+rVV10 single point with electric field gradients (52 atoms, 80 k-points): 19 s on 16 vCPUs (AMD EPYC).", "r²SCAN+rVV10 single point (52 atoms, 80 k-points): 37 s on 16 vCPUs (AMD EPYC).", "Together these used 15 vCPU-minutes."]}}